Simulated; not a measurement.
{"property": "binding energies and charge levels of a defect pair", "host": "bixbyite In₂O₃", "formula": "In2O3", "space_group": "Ia-3", "defect": "F on a site of O next to Sn on a site of In", "symbol": "F_O–Sn_In", "method": "The defects' values and the gaps are calculated by DFT, and not measured. The main ones are the hybrid HSE06's, with PBE0's and r²SCAN's beside them where those were obtained. The program is the DFT code, a plane-wave PAW code, at 420 eV, with one mean-value k-point in each supercell. In every functional the cell is held at r²SCAN's lattice, and the host's sites and the distances between them are r²SCAN's. At each charge r²SCAN relaxed many starts in the small cell (sites, bonds made or broken, spins and random moves), and the best of those in the main cell. HSE06 then relaxed the best few at the charges that might be stable, with further starts where a carrier might settle on one atom. PBE0, whose gap is wider, relaxed HSE06's lowest states again. Charged cells have Kumagai and Oba's correction (Phys. Rev. B 89, 195205), by our own code, with the static permittivity. Band edges are the perfect crystal's in the same functional, a hybrid's from a coarse mesh plus r²SCAN's change to a fine one, and they aren't shifted to the measured gap. As a check of the size, r²SCAN's lowest structures were relaxed again in the large cell. There is no spin–orbit coupling, dispersion term or vibrational energy. Each run's spin is collinear and fixed. Open shells with no net spin were tried only on dangling bonds in a covalent crystal, or where some moments had turned over by themselves. Holes on separate anions were mostly tried only with parallel spins, so their net spin is undecided.", "known_error": "Against 60 measured levels of pairs, most of them in Si and none a deep one in an oxide, this method's HSE06 missed by 0.09 eV on average and by at most 0.42, so close levels or spins may be in the wrong order, and 14 of the 60 came out metastable or at or beyond a band's edge. Against 18 measured binding energies HSE06 missed by 0.21 eV on average and by at most 0.74, nearly always binding too strongly. Other functionals' values weren't checked against measurements. Levels in wide-gap oxides and nitrides are probably less sure, since they move with the share of exact exchange. The large cell moved about 95% of r²SCAN's levels and bindings by 0.09 eV or less, though it tends to move a layered host's further. Searching 61 defects again, with three times the random moves, found a lower state in HSE06 for 5 of them, by 0.2 to 0.5 eV, and at 7 of 183 stable charges.", "definitions": "The two parts are nearest neighbours of their kinds of site, and an interstitial lies beside its partner or on an atom beside it. A binding energy is the separate parts' energy less the pair's, so it's positive where they attract. At a fixed charge the parts share it in the cheapest way that their counted states allow, which may leave a hole (h⁺) or an electron (e⁻) to the crystal. At a given Fermi level each has its own stable charge, and electrons come and go at that level. A neutral defect is the lowest of its neutral state and its charged ones with their carriers given to the crystal, at the band's edge or self-trapped. Each charge has the lowest sites, shape and spin that were found for it, so a level may join states on unlike sites. Levels are thermodynamic. Stable charges, structures and unlabelled values are HSE06's. A level at or just beyond an edge is of a localised state, and may lie inside the real gap, above all where HSE06's is too narrow. Another functional's values are for the same charges, from its own valence band, and may lie outside its own gap. They're left out where no such state was obtained in it, or its lowest isn't counted. A state isn't counted if a carrier has over 30% of its weight spread on the far half of the atoms, so shallow, hydrogen-like levels are missing, and such a donor or acceptor shows as charged across the gap. Nor is one in which the host breaks down at an extreme charge, by joining its anions with more holes than the parts bring or by further atoms leaving their sites, though most that have a milder charge's shape do count, as do most pairs with v_O at +2. Such states weren't searched in full. A state's energy is its cell's less the perfect cell's, with its electrons exchanged at the valence band's top and no reservoir for its atoms. Its nearest atoms are in Å from its middle. An atom's moment is the spin in its share of the cell, which can be a neighbour's dangling bond's. A small v is a vacancy.", "band_gap_eV": {"HSE06": 2.6, "PBE0": 3.3, "r2SCAN": 1.66}, "binding_energies": {"at_fixed_charge": [{"reaction": "F_O(+1) + Sn_In(+1) → F_O–Sn_In(+2)", "binding_eV": {"HSE06": -0.6, "PBE0": -0.6, "r2SCAN": -0.61, "r2SCAN_in_the_large_cell": -0.61}}], "by_fermi_level_in_HSE06": [{"fermi_level": "the host's own trapped hole's", "reaction": "F_O(+1) + Sn_In(+1) → F_O–Sn_In(+2)", "binding_eV": {"HSE06": -0.6}}, {"fermi_level": "mid-gap", "reaction": "F_O(+1) + Sn_In(+1) → F_O–Sn_In(+2)", "binding_eV": {"HSE06": -0.6}}, {"fermi_level": "the conduction band's bottom", "reaction": "F_O(+1) + Sn_In(+1) → F_O–Sn_In(+2)", "binding_eV": {"HSE06": -0.6}}], "between_neutral_defects_in_HSE06": {"binding_eV": {"HSE06": -0.6}, "with_their_carriers_in_the_crystal": ["F_O–Sn_In(+2)", "F_O(+1)", "Sn_In(+1)"]}, "further_apart_in_r2SCAN": {"charge": 2, "about": "Some pairings beyond nearest neighbours, on the nearest pair's kinds of site, each relaxed once at its spin, with no search. A negative energy means that it's bound more strongly.", "pairings": [{"sites_apart_Å": 4.01, "energy_above_the_nearest_pair_eV": {"r2SCAN": -0.31}}, {"sites_apart_Å": 4.11, "energy_above_the_nearest_pair_eV": {"r2SCAN": -0.21}}, {"sites_apart_Å": 4.55, "energy_above_the_nearest_pair_eV": {"r2SCAN": -0.26}}]}}, "stable_charges_in_HSE06": [2], "charge_transition_levels": [], "parts_alone": {"F_O": {"stable_charges_in_HSE06": [1], "charge_transition_levels": []}, "Sn_In": {"stable_charges_in_HSE06": [1], "charge_transition_levels": []}}, "states": [{"method": "HSE06", "charge": 2, "stable_for_fermi_levels_eV": [0.0, 2.6], "net_spin_μB": 0, "structure": "One Sn lies on a 6-fold site of In, with 5 O at 2.03 to 2.06 Å and 1 F at 2.18 Å. One F lies on a 4-fold site of O, with 1 Sn at 2.18 Å, 3 In at 2.26 to 2.47 Å and 5 O at 2.68 to 2.87 Å. Those two atoms are 2.18 Å apart.", "energy_eV": {"HSE06": -673.031}, "of_which_Kumagai_Oba_correction_eV": 0.579, "nearest_atoms": ["Sn -0.40 0.75 0.68", "F 0.40 -0.75 -0.68", "O -1.29 2.08 1.93", "O 0.99 1.89 -0.31", "O -1.72 -0.62 1.48", "O 0.96 -0.23 1.89", "O -1.66 1.54 -0.75", "In -0.44 -1.95 -2.41", "In 1.88 0.72 -1.99", "In 2.29 -1.58 0.69", "O 1.04 -0.69 -3.39", "O -1.31 -2.97 -0.79", "O 3.24 -0.33 -0.80"], "next_state_found": {"method": "HSE06", "higher_by_eV": {"HSE06": 0.06}, "net_spin_μB": 0, "structure": "One Sn lies on a 6-fold site of In, with 5 O at 2.00 to 2.10 Å and 1 F at 2.41 Å. One F lies on a 4-fold site of O, with 3 In at 2.22 to 2.40 Å, 1 Sn at 2.41 Å and 5 O at 2.67 to 2.83 Å. Those two atoms are 2.41 Å apart."}}], "search": {"charges_tried": [0, 1, 2], "r2SCAN_relaxations_in_the_small_cell": 140, "r2SCAN_relaxations_in_the_main_cell": 6, "HSE06_relaxations": 3}, "host_crystal": {"lattice": "relaxed in r²SCAN", "primitive_cell_Å": ["5.0785 5.0785 5.0785", "5.0785 -5.0785 -5.0785", "-5.0785 5.0785 -5.0785"], "atoms_Å": ["In 0.0000 0.0000 0.0000", "In 0.0000 5.0785 0.0000", "In 0.0000 0.0000 -5.0785", "In 5.0785 0.0000 0.0000", "In -2.1945 5.0785 -2.5393", "In 7.2731 0.0000 -2.5393", "In 2.1945 0.0000 -2.5393", "In 2.8840 5.0785 -2.5393", "In 2.5393 2.8840 0.0000", "In 2.5393 2.1945 -5.0785", "In 7.6178 2.1945 0.0000", "In -2.5393 2.8840 -5.0785", "In 0.0000 2.5393 -7.2731", "In 5.0785 2.5393 2.1945", "In 5.0785 2.5393 -2.8840", "In 0.0000 2.5393 -2.1945", "O 0.9685 1.4232 -3.7361", "O 4.1100 3.6553 -1.3424", "O -0.9685 3.6553 -3.7361", "O 6.0471 1.4232 -1.3424", "O 0.9685 8.7339 -1.3424", "O 4.1100 -3.6553 -3.7361", "O -0.9685 6.5017 -1.3424", "O 6.0471 -1.4232 -3.7361", "O 1.3424 6.0471 -3.6553", "O 3.7361 -0.9685 -1.4232", "O 1.3424 4.1100 -1.4232", "O 3.7361 0.9685 -3.6553", "O 3.7361 6.0471 3.6553", "O 1.3424 -0.9685 -8.7339", "O 3.7361 4.1100 1.4232", "O 1.3424 0.9685 -6.5017", "O 1.4232 6.4210 0.9685", "O 3.6553 -1.3424 -6.0471", "O 3.6553 6.4210 -0.9685", "O 1.4232 -1.3424 -4.1100", "O 3.6553 3.7361 -4.1100", "O 1.4232 1.3424 -0.9685", "O 1.4232 3.7361 -6.0471", "O 3.6553 1.3424 0.9685"], "static_permittivity_in_r2SCAN_xx_yy_zz": [10.5, 10.5, 10.5], "supercells": {"small": {"atoms": 80, "nearest_image_Å": 10.2}, "main": {"atoms": 160, "nearest_image_Å": 14.4, "matrix": [[-1, 1, 0], [-1, -1, -2], [-1, -2, -1]], "k_point": [-0.02, 0.52, -0.25]}, "large": {"atoms": 320, "nearest_image_Å": 17.6}}}, "notes_on_the_results": {"notes_with_values_in_HSE06_unless_they_name_another_method": ["In HSE06 the host traps a hole by itself, 0.11 eV from the band's edge, so a further one that a defect holds no more than 0.05 eV deeper isn't counted."]}, "run_times": ["search of many r²SCAN relaxations, four at a time, in the small cell, 7 runs (80 atoms): 448 to 1,190 s each on 16 vCPUs (AMD EPYC).", "r²SCAN relaxation, in the main cell, 10 runs: 64 to 204 s each on 8 vCPUs (AMD EPYC).", "HSE06 band edges, in the primitive cell (40 atoms): 15 s on 32 vCPUs (AMD EPYC).", "r²SCAN band edges, in the primitive cell, 2 runs (40 atoms): 7 to 12 s each on 32 vCPUs (AMD EPYC).", "HSE06 relaxation, in the main cell, 4 runs: 6 to 7 s each on one H100.", "r²SCAN relaxation, in the large cell: 54 s on 32 vCPUs (AMD EPYC).", "r²SCAN relaxation, in the large cell: 6 s on one H100.", "PBE0 relaxation, in the main cell, 2 runs: 7 to 10 s each on one H100.", "PBE0 band edges, in the primitive cell (40 atoms): 12 s on 32 vCPUs (AMD EPYC)."]}